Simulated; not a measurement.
{"material": "amorphous Y₆₅Sr₃₀Al₅ oxide", "family": "amorphous high-κ oxides", "design": {"base": "Y", "second": "Al", "second_percent": 5, "third": "Sr", "third_percent": 30, "fourth": null, "fourth_percent": 0, "nitrogen": 0}, "nominal_atomic_percent": {"Al": 2.13, "O": 57.45, "Sr": 12.77, "Y": 27.66}, "method": "One cell of this glass, which learned potentials quenched from the melt and DFT then relaxed. One cell's values scatter about the glass's. Springs kept the hot anions from pairing. So fast a quench leaves more disorder than a real glass has, and the composition may really crystallise or unmix. VASP then calculated the cells in r²SCAN+rVV10 at one k-point, without spin. A cell counts as relaxed if no force is over 0.15 eV/Å. A learned potential proposes how the ions follow a strain or a field, and directions in which it slides are pinned. That can leave one cell's modulus a fifth too high. The moduli are Voigt's averages, an upper bound. Neighbours are counted within 1.32 times the cation's usual distance to its three nearest anions, and their means are over the cations. The mean bond length averages each kind of bond's median. The formation energy is from the elements' crystals and molecules, whose runs had their own cutoff and k-meshes, with no correction. The electrons' responses are plain r²SCAN's. The spectrum is of independent electrons on a finer mesh, with the empty bands raised by HSE06's shift. Tauc's line is fitted where α is 30,000 to 200,000 per cm, and no gap is given where it ends well below the cells' lowest transitions. The index is at 633 nm, from ε∞ in a finite field, with that spectrum's dispersion.", "check_against_measurements": {"summary": "Against measurements on dense films and bulk glasses of oxides and oxynitrides, this method's mean error, and its root-mean-square error in a change, were: density 1% low and 5% (45 cases); Young's modulus 18% low and 21% (29 cases); index 1% high and 3% (34 cases); dielectric constant κ 3% low and 37% (76 cases); Tauc gap 13% low and 23% (31 cases, and 1 with no value). Over amorphous materials of all sorts, they were 1% high and 2% for 50 bond lengths, and 1% high and 13% for 53 coordination numbers. No formation energy or thermal conductivity was compared.", "properties": {"density": {"bar": "met", "least_change_taken_as_resolved": "12%"}, "Young's modulus": {"bar": "missed, with an error in a change of 21% (23% among films), against a bar of 11% and 64% for predicting no change", "least_change_taken_as_resolved": "26%"}, "refractive index": {"bar": "missed, with an error in a change of 4.1% among films, against a bar of 3.5% and 19% for predicting no change", "least_change_taken_as_resolved": "7%"}, "dielectric constant κ": {"bar": "missed, with an error in a change of 37% (45% among films), against a bar of 15% and 90% for predicting no change", "least_change_taken_as_resolved": "57%"}, "Tauc gap": {"bar": "missed, with an error in a change of 23%, against a bar of 9% and 39% for predicting no change", "least_change_taken_as_resolved": "26%"}, "mean bond length": {"bar": "missed, with an error in a change of 2.7% among films, against a bar of 2% and 22% for predicting no change", "least_change_taken_as_resolved": "4%"}, "mean coordination number": {"bar": "missed, with an error in a change of 13% (15% among films), against a bar of 10% and 69% for predicting no change", "least_change_taken_as_resolved": "17%"}}}, "atoms_in_the_cell": {"Al": 3, "O": 57, "Sr": 12, "Y": 27}, "density_g_per_cm3": 4.835, "youngs_modulus_gpa": 89.53, "mean_coordination": 5.714, "mean_bond_length_angstrom": 2.316, "formation_energy_ev_per_atom": -3.55, "bulk_modulus_gpa": 83.978, "shear_modulus_gpa": 33.853, "failures": [], "structure_from_the_learned_potential": {"cubic_cell_side_angstrom": 11.53, "positions_angstrom": {"Al": [[10.119, 1.24, 7.222], [5.875, 1.257, 1.828], [4.893, 0.343, 8.466]], "O": [[7.071, 9.816, 9.949], [8.483, 3.528, 4.139], [6.28, 3.819, 9.671], [6.705, 3.928, 6.83], [5.929, 1.392, 3.607], [6.34, 6.834, 6.478], [10.418, 6.623, 10.114], [1.973, 6.45, 4.661], [1.742, 6.09, 10.588], [0.167, 6.898, 2.144], [3.659, 5.313, 7.193], [9.293, 6.042, 5.876], [4.486, 8.48, 0.771], [7.531, 6.315, 9.434], [2.566, 2.207, 6.085], [10.156, 0.734, 3.594], [6.447, 2.721, 0.966], [5.783, 5.77, 0.96], [7.546, 7.053, 3.753], [3.781, 1.655, 8.975], [4.654, 8.465, 3.987], [0.497, 9.039, 6.172], [8.108, 10.53, 4.192], [1.347, 8.635, 9.47], [9.893, 0.525, 0.683], [8.882, 5.641, 1.229], [8.708, 1.904, 6.382], [3.443, 8.222, 6.993], [7.332, 8.838, 1.333], [4.62, 0.04, 6.767], [6.994, 9.809, 6.73], [1.241, 10.817, 4.052], [0.397, 6.186, 7.39], [4.605, 0.739, 0.678], [3.607, 3.845, 11.466], [10.019, 10.226, 9.772], [3.142, 6.081, 2.054], [7.008, 0.016, 1.346], [11.436, 2.242, 6.689], [10.128, 8.998, 1.214], [2.256, 3.012, 2.544], [9.051, 3.424, 10.858], [6.513, 0.977, 8.919], [0.19, 4.011, 0.836], [0.004, 4.296, 4.381], [10.169, 11.074, 6.855], [4.407, 6.793, 9.457], [9.286, 8.478, 7.603], [1.101, 11.313, 8.636], [4.401, 10.546, 9.596], [1.371, 0.516, 11.496], [1.651, 9.258, 0.643], [10.035, 8.405, 4.35], [0.674, 2.656, 9.789], [9.398, 1.217, 8.842], [9.666, 4.168, 8.106], [5.089, 4.908, 4.473]], "Sr": [[1.728, 4.451, 6.177], [7.975, 1.276, 11.06], [9.639, 3.409, 1.884], [5.473, 8.679, 8.285], [5.719, 10.533, 4.831], [4.572, 4.048, 2.327], [2.54, 8.342, 2.691], [2.548, 10.257, 6.18], [1.04, 1.788, 4.262], [8.651, 8.285, 10.794], [0.342, 10.882, 1.756], [4.848, 2.584, 5.815]], "Y": [[4.938, 2.447, 10.656], [9.387, 6.344, 8.167], [7.148, 5.215, 4.986], [9.953, 3.898, 5.82], [8.234, 10.64, 8.303], [1.788, 1.763, 8.084], [8.199, 1.326, 4.374], [10.948, 4.41, 10.276], [11.277, 9.416, 8.191], [1.841, 2.662, 0.404], [10.74, 10.383, 4.872], [2.361, 10.343, 10.423], [1.277, 5.118, 2.675], [5.897, 7.519, 2.288], [4.121, 6.785, 5.43], [7.859, 2.905, 8.363], [11.001, 0.62, 10.317], [9.512, 7.268, 2.457], [8.704, 10.476, 2.028], [11.527, 7.074, 5.43], [8.099, 8.258, 5.636], [2.362, 6.869, 8.486], [5.686, 5.455, 8.21], [7.428, 4.981, 11.286], [3.805, 6.233, 11.482], [0.426, 7.592, 11.456], [5.672, 10.133, 0.069]]}}, "structure_relaxed_by_dft": {"cubic_cell_side_angstrom": 11.514, "positions_angstrom": {"Al": [[10.106, 1.235, 7.208], [5.87, 1.25, 1.834], [4.883, 0.343, 8.463]], "O": [[7.07, 9.822, 9.94], [8.472, 3.524, 4.129], [6.256, 3.818, 9.655], [6.732, 3.944, 6.82], [5.917, 1.388, 3.615], [6.33, 6.838, 6.468], [10.407, 6.633, 10.077], [1.982, 6.435, 4.655], [1.728, 6.068, 10.575], [0.166, 6.884, 2.158], [3.661, 5.297, 7.183], [9.276, 6.036, 5.854], [4.465, 8.463, 0.771], [7.523, 6.298, 9.418], [2.571, 2.207, 6.072], [10.158, 0.743, 3.597], [6.447, 2.714, 0.97], [5.775, 5.758, 0.957], [7.531, 7.051, 3.738], [3.753, 1.634, 8.986], [4.648, 8.455, 3.983], [0.489, 9.019, 6.16], [8.11, 10.509, 4.194], [1.356, 8.62, 9.469], [9.876, 0.516, 0.691], [8.878, 5.631, 1.202], [8.692, 1.89, 6.375], [3.436, 8.21, 6.993], [7.309, 8.822, 1.322], [4.61, 0.059, 6.759], [6.975, 9.819, 6.718], [1.239, 10.8, 4.055], [0.391, 6.184, 7.373], [4.607, 0.725, 0.682], [3.61, 3.844, 11.449], [10.02, 10.208, 9.772], [3.141, 6.072, 2.053], [7.009, 0.013, 1.37], [11.421, 2.238, 6.676], [10.118, 8.962, 1.195], [2.253, 3.015, 2.534], [9.022, 3.399, 10.823], [6.492, 0.997, 8.923], [0.178, 4.004, 0.836], [0.005, 4.306, 4.383], [10.169, 11.055, 6.855], [4.4, 6.785, 9.442], [9.255, 8.483, 7.593], [1.1, 11.295, 8.629], [4.402, 10.521, 9.581], [1.368, 0.527, 11.49], [1.636, 9.254, 0.647], [10.021, 8.393, 4.331], [0.672, 2.659, 9.775], [9.391, 1.211, 8.829], [9.665, 4.17, 8.102], [5.086, 4.922, 4.459]], "Sr": [[1.728, 4.451, 6.169], [7.959, 1.241, 11.042], [9.615, 3.392, 1.864], [5.475, 8.667, 8.279], [5.7, 10.533, 4.809], [4.574, 4.039, 2.323], [2.532, 8.327, 2.686], [2.545, 10.241, 6.18], [1.046, 1.782, 4.256], [8.634, 8.271, 10.77], [0.341, 10.877, 1.761], [4.855, 2.58, 5.821]], "Y": [[4.935, 2.432, 10.643], [9.369, 6.344, 8.138], [7.143, 5.217, 4.975], [9.933, 3.889, 5.815], [8.24, 10.626, 8.283], [1.778, 1.767, 8.07], [8.188, 1.322, 4.36], [10.924, 4.418, 10.254], [11.269, 9.391, 8.187], [1.832, 2.671, 0.386], [10.726, 10.367, 4.871], [2.365, 10.341, 10.418], [1.281, 5.101, 2.675], [5.871, 7.5, 2.286], [4.119, 6.781, 5.431], [7.863, 2.909, 8.372], [10.989, 0.618, 10.303], [9.497, 7.247, 2.45], [8.698, 10.442, 2.031], [11.509, 7.057, 5.401], [8.076, 8.269, 5.615], [2.355, 6.856, 8.482], [5.682, 5.446, 8.199], [7.406, 4.96, 11.268], [3.793, 6.215, 11.464], [0.416, 7.591, 11.445], [5.668, 10.11, 0.078]]}}, "run_times": ["melt and quench on the learned potential PET-MAD-S 1.6 (with VASP's single points, to correct its pressure), 6 runs (99 to 101 atoms): 7,538 to 12,493 s each on 4 vCPUs (AMD EPYC).", "r²SCAN+rVV10 relaxation in VASP, 6 runs (99 to 101 atoms): 244 to 1,392 s each on 16 vCPUs (AMD EPYC, Intel Xeon).", "r²SCAN response to a field in VASP, 4 runs (101 atoms): 1,128 to 3,658 s each on 16 vCPUs (AMD EPYC, Intel Xeon).", "r²SCAN+rVV10 force constants in VASP, 4 runs (101 atoms): 710 to 1,153 s each on 16 vCPUs (AMD EPYC, Intel Xeon).", "r²SCAN+rVV10 elastic constants in VASP, 6 runs (99 to 101 atoms): 841 to 1,656 s each on 16 vCPUs (AMD EPYC, Intel Xeon).", "HSE06 levels in VASP, 4 runs (101 atoms): 158 to 619 s each on 16 vCPUs (AMD EPYC, Intel Xeon).", "r²SCAN optical spectrum in VASP, 4 runs (101 atoms): 887 to 1,346 s each on 16 vCPUs (AMD EPYC, Intel Xeon)."]}